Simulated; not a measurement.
{"material": "Cu₂As on GaAs(001)", "family": "metallic compounds on III–V and II–VI semiconductors", "design": {"semiconductor": "GaAs", "face": "(001)", "contact": "Cu2As"}, "name": "Cu₂As on GaAs(001)", "semiconductor": "GaAs", "semiconductor_face": "(001)", "contact": "Cu2As", "contact_structure": "relaxed from COD 1527863", "contact_space_group": "P4/nmm", "spin": "none, so any magnetic order is left out", "terminating_element": null, "segregated_element": null, "method": "Periodic cells of alternating semiconductor and contact, each with two interfaces and its own orientation of the contact, which takes the strain. The learned potential PET-MAD chose each cell's endings and arrangement. Our DFT code then relaxed all but the semiconductor's middle in r²SCAN (PAW, 480 eV). A barrier joins r²SCAN's Fermi level to the bulk's HSE06 band edges through the electrostatic potential in that middle, with spin–orbit coupling in the valence edge. It and the interface energy are means of the cell's two interfaces. The interface energy is against the bulk semiconductor and the strained contact, whose strain energy is the learned potential's, at the chemical potentials given, and against the pure element for any added atoms. A relaxation has settled once its forces are under 0.12 eV/Å and the next step promises under 0.03 eV, or once they are under 0.35 eV/Å and two steps have gained under 0.03 eV.", "check_against_measurements": {"summary": "This method failed its comparison with measurements on such contacts. Against 47 published barriers of cleanly laid contacts on III–V crystals, nearly all pure metals and two on an antimony-covered face, it was 0.30 eV off (root mean square), and 0.19 eV too low on average. The difference between two contacts on one crystal was 0.22 eV off, which is worse than the 0.17 eV of predicting none, though the difference between two semiconductors under one metal did beat that. These compounds, the ordered alloys and interface energies are unchecked. So these values are this method's, and aren't known to be a real contact's.", "properties": {}}, "notes": ["arsenic's chemical potential is against its layers as r²SCAN relaxed them, which lie much further apart than in grey arsenic", "every interface is clean and at 0 K; the search lets the outer 3 to 4 Å of each crystal mix, which for a reactive metal can take up most or all of the contact, as that may be only 11 Å thick", "the search is short and can miss the lowest arrangement, and the barriers have no image lowering or band bending", "the k-mesh is shifted to leave out the zone's centre, so states at a band's very edge aren't sampled; a negative barrier means that the Fermi level lies in the band, and its size is rough", "VASP supplied the band edges' small steps from the k-mesh to the true extrema, and the spin–orbit shift", "the cells aren't all stoichiometric, so the interface energy can hang on the chemical potentials, which are in the middle of any range that the two crystals allow; in some pairs it moves by more than 1 J/m² over that range"], "electron_barrier_eV": 0.86, "hole_barrier_eV": 0.36, "hse06_band_gap_eV": 1.23, "interface_energy_J_per_m2": 0.4, "values_are": "means over the cells", "cells_without_a_result": 0, "barrier_standard_error_eV": 0.07, "barrier_standard_error_is": "from the 0.14 eV by which such a contact's cells usually scatter", "chemical_potentials_against_the_elements_eV": {"Ga": -0.92, "As": 0.01, "Cu": 0.01}, "cells": [{"contact_face": "(001)", "contact_strains_percent": [6.1, 6.1], "area_angstrom2": 64.3, "formula": "As56Cu40Ga36", "electron_barrier_eV": 0.94, "hole_barrier_eV": 0.29, "interface_energy_J_per_m2": 0.07, "k_mesh": [4, 4, 1], "largest_force_eV_per_angstrom": 0.055, "relaxation_settled": true, "thickest_mixed_layer_angstrom": 0.0, "contact_atoms": 64, "contact_atoms_over_3.6_angstrom_from_the_semiconductors": 56, "structure_from_the_learned_potential": {"lattice_angstrom": [[8.019, 0.0, 0.0], [0.0, 8.019, 0.0], [-0.142, 0.138, 39.443]], "species": ["As", "As", "As", "As", "Cu", "Cu", "Cu", "Cu", "Cu", "Cu", "Cu", "Cu", "As", "As", "As", "As", "Ga", "Ga", "Ga", "Ga", "As", "As", "As", "As", "Ga", "Ga", "Ga", "Ga", "As", "As", "As", "As", "Ga", "Ga", "Ga", "Ga", "As", "As", "As", "As", "Ga", "Ga", "Ga", "Ga", "As", "As", "As", "As", "Ga", "Ga", "Ga", "Ga", "As", "As", "As", "As", "Ga", "Ga", "Ga", "Ga", "As", "As", "As", "As", "Ga", "Ga", "Ga", "Ga", "As", "As", "As", "As", "Ga", "Ga", "Ga", "Ga", "As", "As", "As", "As", "Ga", "Ga", "Ga", "Ga", "As", "As", "As", "As", "Cu", "Cu", "Cu", "Cu", "Cu", "Cu", "Cu", "Cu", "As", "As", "As", "As", "Cu", "Cu", "Cu", "Cu", "Cu", "Cu", "Cu", "Cu", "As", "As", "As", "As", "Cu", "Cu", "Cu", "Cu", "Cu", "Cu", "Cu", "Cu", "As", "As", "As", "As", "Cu", "Cu", "Cu", "Cu", "Cu", "Cu", "Cu", "Cu"], "cartesian_positions_angstrom": [[6.022, 8.01, -14.06], [6.022, 4.0, -14.06], [2.012, 4.0, -14.06], [2.012, -0.01, -14.06], [4.537, 6.008, -13.837], [0.528, 1.999, -13.837], [4.537, 1.999, -13.837], [0.527, 6.008, -13.837], [3.938, 8.013, -12.566], [7.948, 8.013, -12.566], [7.948, 4.003, -12.566], [3.938, 4.003, -12.566], [3.996, 1.999, -11.351], [8.006, 1.999, -11.351], [3.996, 6.009, -11.351], [8.006, 6.009, -11.351], [5.992, 6.008, -9.935], [5.992, 1.999, -9.935], [1.982, 1.998, -9.935], [1.982, 6.008, -9.935], [6.021, 4.003, -8.508], [2.011, 4.003, -8.508], [6.021, 8.013, -8.508], [2.011, 8.012, -8.508], [0.007, 4.009, -7.093], [0.007, -0.001, -7.093], [4.016, 4.008, -7.092], [4.016, -0.001, -7.093], [4.01, 6.013, -5.666], [4.01, 2.003, -5.666], [8.02, 6.013, -5.666], [8.02, 2.003, -5.666], [6.015, 2.005, -4.253], [6.015, 6.015, -4.253], [2.005, 2.005, -4.253], [2.005, 6.015, -4.253], [6.015, 4.01, -2.835], [6.015, 0.0, -2.835], [2.005, 4.01, -2.835], [2.005, 0.0, -2.835], [0.0, 0.0, -1.418], [0.0, 4.01, -1.418], [4.01, 0.0, -1.418], [4.01, 4.01, -1.418], [0.0, 2.005, 0.0], [0.0, 6.015, 0.0], [4.01, 2.005, 0.0], [4.01, 6.015, 0.0], [2.005, 6.015, 1.418], [2.005, 2.005, 1.418], [6.015, 6.015, 1.418], [6.015, 2.005, 1.418], [2.005, 0.0, 2.835], [2.005, 4.01, 2.835], [6.015, 0.0, 2.835], [6.015, 4.01, 2.835], [4.01, 4.01, 4.253], [4.01, 0.0, 4.253], [8.019, 4.01, 4.253], [8.019, 0.0, 4.253], [4.006, 6.015, 5.669], [4.007, 2.006, 5.668], [8.019, 6.015, 5.667], [8.018, 2.006, 5.667], [2.002, 2.008, 7.096], [2.002, 6.019, 7.098], [6.012, 2.007, 7.094], [6.013, 6.019, 7.095], [2.002, 4.011, 8.508], [2.002, 0.004, 8.51], [6.01, 0.003, 8.508], [6.01, 4.012, 8.507], [-0.004, 0.008, 9.934], [4.006, 4.018, 9.934], [-0.005, 4.018, 9.933], [4.006, 0.007, 9.936], [8.014, 2.011, 11.348], [4.003, 2.011, 11.349], [8.012, 6.02, 11.35], [4.004, 6.02, 11.351], [6.007, 1.981, 12.774], [1.998, 1.982, 12.775], [1.997, 5.991, 12.775], [6.008, 5.991, 12.775], [1.998, 3.995, 14.191], [6.008, 3.995, 14.191], [6.008, 8.005, 14.191], [1.998, 8.005, 14.191], [4.002, 3.935, 15.409], [8.012, 7.945, 15.409], [4.002, 7.945, 15.409], [-0.008, 3.935, 15.409], [1.997, 4.534, 16.676], [6.006, 4.534, 16.676], [1.996, 0.525, 16.676], [6.006, 0.524, 16.676], [3.996, 6.017, 16.905], [-0.014, 6.016, 16.904], [8.005, 2.006, 16.904], [3.995, 2.006, 16.904], [5.995, 6.28, 18.464], [5.995, 2.27, 18.463], [1.985, 6.28, 18.464], [1.985, 2.27, 18.464], [8.029, -0.063, 18.406], [8.029, 3.947, 18.405], [4.019, -0.063, 18.405], [4.019, 3.947, 18.405], [6.021, 0.203, 19.939], [6.021, 4.213, 19.939], [2.011, 0.203, 19.939], [2.011, 4.213, 19.939], [7.978, 5.862, 19.981], [7.978, 1.853, 19.982], [3.968, 5.863, 19.981], [3.968, 1.853, 19.981], [5.73, 0.108, 22.313], [5.73, 4.118, 22.312], [1.72, 0.109, 22.313], [1.72, 4.118, 22.312], [8.095, 6.165, 22.351], [8.095, 2.155, 22.351], [4.086, 6.165, 22.351], [4.086, 2.155, 22.351], [6.152, 6.14, 23.828], [6.152, 2.131, 23.828], [2.142, 6.14, 23.828], [2.143, 2.131, 23.828], [7.82, 0.152, 23.883], [7.82, 4.162, 23.883], [3.811, 0.152, 23.883], [3.811, 4.162, 23.883]]}, "structure_relaxed_in_r2scan": {"lattice_angstrom": [[8.019, 0.0, 0.0], [0.0, 8.019, 0.0], [-0.158, 0.123, 39.405]], "species": ["As", "As", "As", "As", "Cu", "Cu", "Cu", "Cu", "Cu", "Cu", "Cu", "Cu", "As", "As", "As", "As", "Ga", "Ga", "Ga", "Ga", "As", "As", "As", "As", "Ga", "Ga", "Ga", "Ga", "As", "As", "As", "As", "Ga", "Ga", "Ga", "Ga", "As", "As", "As", "As", "Ga", "Ga", "Ga", "Ga", "As", "As", "As", "As", "Ga", "Ga", "Ga", "Ga", "As", "As", "As", "As", "Ga", "Ga", "Ga", "Ga", "As", "As", "As", "As", "Ga", "Ga", "Ga", "Ga", "As", "As", "As", "As", "Ga", "Ga", "Ga", "Ga", "As", "As", "As", "As", "Ga", "Ga", "Ga", "Ga", "As", "As", "As", "As", "Cu", "Cu", "Cu", "Cu", "Cu", "Cu", "Cu", "Cu", "As", "As", "As", "As", "Cu", "Cu", "Cu", "Cu", "Cu", "Cu", "Cu", "Cu", "As", "As", "As", "As", "Cu", "Cu", "Cu", "Cu", "Cu", "Cu", "Cu", "Cu", "As", "As", "As", "As", "Cu", "Cu", "Cu", "Cu", "Cu", "Cu", "Cu", "Cu"], "cartesian_positions_angstrom": [[6.011, 8.011, -14.049], [6.011, 4.002, -14.049], [2.001, 4.002, -14.049], [2.001, -0.008, -14.049], [4.579, 6.01, -13.798], [0.569, 2.001, -13.798], [4.578, 2.001, -13.798], [0.569, 6.01, -13.798], [3.933, 8.014, -12.555], [7.942, 8.014, -12.555], [7.942, 4.004, -12.555], [3.933, 4.004, -12.555], [3.984, 1.999, -11.356], [7.993, 1.999, -11.356], [3.984, 6.009, -11.356], [7.993, 6.009, -11.356], [5.982, 6.012, -9.96], [5.982, 2.002, -9.96], [1.972, 2.002, -9.96], [1.972, 6.012, -9.96], [6.013, 4.007, -8.525], [2.003, 4.007, -8.525], [6.013, 8.017, -8.525], [2.003, 8.017, -8.525], [-0.001, 4.008, -7.103], [-0.001, -0.002, -7.103], [4.009, 4.008, -7.103], [4.009, -0.002, -7.103], [4.009, 6.013, -5.678], [4.009, 2.003, -5.678], [8.019, 6.013, -5.678], [8.019, 2.003, -5.678], [6.015, 2.005, -4.253], [6.015, 6.015, -4.253], [2.005, 2.005, -4.253], [2.005, 6.015, -4.253], [6.015, 4.01, -2.835], [6.015, 0.0, -2.835], [2.005, 4.01, -2.835], [2.005, 0.0, -2.835], [0.0, 0.0, -1.418], [0.0, 4.01, -1.418], [4.01, 0.0, -1.418], [4.01, 4.01, -1.418], [0.0, 2.005, 0.0], [0.0, 6.015, 0.0], [4.01, 2.005, 0.0], [4.01, 6.015, 0.0], [2.005, 6.015, 1.418], [2.005, 2.005, 1.418], [6.015, 6.015, 1.418], [6.015, 2.005, 1.418], [2.005, 0.0, 2.835], [2.005, 4.01, 2.835], [6.015, 0.0, 2.835], [6.015, 4.01, 2.835], [4.01, 4.01, 4.253], [4.01, 0.0, 4.253], [8.019, 4.01, 4.253], [8.019, 0.0, 4.253], [4.007, 6.014, 5.677], [4.007, 2.004, 5.676], [8.017, 6.014, 5.676], [8.017, 2.004, 5.676], [2.001, 2.003, 7.1], [2.002, 6.013, 7.1], [6.012, 2.003, 7.099], [6.012, 6.013, 7.1], [2.0, 4.008, 8.525], [2.0, -0.002, 8.526], [6.009, -0.002, 8.525], [6.009, 4.008, 8.524], [-0.006, -0.002, 9.95], [4.004, 4.009, 9.951], [-0.006, 4.009, 9.95], [4.004, -0.002, 9.951], [8.012, 2.003, 11.374], [4.002, 2.003, 11.374], [8.012, 6.012, 11.374], [4.002, 6.012, 11.375], [6.007, 1.97, 12.809], [1.997, 1.97, 12.809], [1.997, 5.98, 12.81], [6.007, 5.98, 12.81], [1.991, 3.981, 14.208], [6.0, 3.981, 14.208], [6.0, 7.991, 14.208], [1.991, 7.991, 14.208], [3.996, 3.925, 15.408], [8.005, 7.935, 15.408], [3.996, 7.935, 15.408], [-0.014, 3.925, 15.408], [1.99, 4.574, 16.649], [6.0, 4.574, 16.649], [1.99, 0.564, 16.648], [6.0, 0.564, 16.649], [3.989, 6.002, 16.906], [-0.02, 6.002, 16.906], [7.999, 1.992, 16.906], [3.989, 1.992, 16.906], [5.992, 6.315, 18.465], [5.992, 2.305, 18.465], [1.982, 6.315, 18.465], [1.982, 2.305, 18.465], [8.028, -0.058, 18.373], [8.028, 3.952, 18.372], [4.018, -0.058, 18.373], [4.018, 3.952, 18.373], [6.024, 0.243, 19.955], [6.024, 4.252, 19.955], [2.014, 0.242, 19.956], [2.014, 4.252, 19.955], [7.98, 5.87, 19.94], [7.979, 1.861, 19.94], [3.97, 5.87, 19.94], [3.97, 1.86, 19.94], [5.727, 0.103, 22.329], [5.727, 4.113, 22.329], [1.717, 0.104, 22.329], [1.717, 4.113, 22.329], [8.124, 6.164, 22.313], [8.125, 2.154, 22.313], [4.115, 6.164, 22.313], [4.115, 2.154, 22.313], [6.176, 6.133, 23.803], [6.176, 2.123, 23.803], [2.167, 6.133, 23.803], [2.167, 2.123, 23.803], [7.815, 0.146, 23.893], [7.816, 4.156, 23.893], [3.806, 0.146, 23.893], [3.806, 4.156, 23.893]]}}, {"contact_face": "(110)", "contact_strains_percent": [6.1, -3.4], "area_angstrom2": 64.3, "formula": "As52Cu41Ga32", "electron_barrier_eV": 0.82, "hole_barrier_eV": 0.41, "interface_energy_J_per_m2": 0.37, "rough_electron_barriers_at_the_semiconductors_upper_and_lower_faces_from_the_field_in_its_middle_eV": [0.98, 0.65], "k_mesh": [4, 4, 1], "largest_force_eV_per_angstrom": 0.049, "relaxation_settled": true, "thickest_mixed_layer_angstrom": 0.0, "contact_atoms": 61, "contact_atoms_over_3.6_angstrom_from_the_semiconductors": 47, "structure_from_the_learned_potential": {"lattice_angstrom": [[8.019, 0.0, 0.0], [0.0, 8.019, 0.0], [2.087, -1.966, 36.539]], "species": ["Cu", "Cu", "Cu", "Cu", "Cu", "As", "As", "As", "As", "Cu", "Cu", "Cu", "Cu", "Cu", "Cu", "Cu", "Cu", "As", "As", "As", "As", "Ga", "Ga", "Ga", "Ga", "As", "As", "As", "As", "Ga", "Ga", "Ga", "Ga", "As", "As", "As", "As", "Ga", "Ga", "Ga", "Ga", "As", "As", "As", "As", "Ga", "Ga", "Ga", "Ga", "As", "As", "As", "As", "Ga", "Ga", "Ga", "Ga", "As", "As", "As", "As", "Ga", "Ga", "Ga", "Ga", "As", "As", "As", "As", "Ga", "Ga", "Ga", "Ga", "As", "As", "As", "As", "Ga", "Ga", "Ga", "Ga", "As", "As", "As", "As", "Cu", "Cu", "Cu", "Cu", "Cu", "Cu", "Cu", "Cu", "As", "As", "As", "As", "Cu", "Cu", "Cu", "Cu", "As", "As", "As", "As", "Cu", "Cu", "Cu", "Cu", "Cu", "Cu", "Cu", "Cu", "As", "As", "As", "As", "Cu", "Cu", "Cu", "Cu", "Cu", "Cu", "Cu", "Cu"], "cartesian_positions_angstrom": [[1.856, 5.902, -15.518], [0.042, 7.991, -15.522], [6.063, 1.788, -15.542], [4.02, 4.267, -15.479], [3.773, 1.975, -14.318], [1.935, 3.825, -14.227], [6.164, 3.98, -14.377], [2.106, 0.025, -14.232], [5.965, 7.795, -14.176], [7.669, 5.907, -13.956], [3.809, 6.251, -13.909], [6.027, 1.962, -12.964], [4.146, 4.019, -12.811], [0.059, 0.035, -12.753], [1.964, 1.879, -12.554], [0.029, 3.858, -12.622], [4.122, 0.174, -12.478], [0.02, 5.988, -11.494], [4.032, 6.01, -11.463], [7.925, 1.915, -11.3], [4.072, 2.193, -11.267], [6.048, 5.999, -10.065], [2.02, 5.997, -10.066], [1.98, 2.01, -9.84], [6.01, 1.992, -9.729], [2.014, 7.964, -8.544], [1.996, 4.055, -8.522], [6.01, 7.933, -8.497], [6.029, 4.073, -8.49], [0.013, 8.009, -7.103], [4.005, 4.016, -7.097], [3.999, 7.997, -7.091], [0.009, 4.03, -7.076], [4.005, 6.006, -5.663], [4.009, 1.999, -5.683], [8.025, 6.023, -5.659], [8.022, 2.003, -5.681], [6.015, 2.005, -4.253], [6.015, 6.015, -4.253], [2.005, 2.005, -4.253], [2.005, 6.015, -4.253], [6.015, 4.01, -2.835], [6.015, 0.0, -2.835], [2.005, 4.01, -2.835], [2.005, 0.0, -2.835], [0.0, 0.0, -1.418], [0.0, 4.01, -1.418], [4.01, 0.0, -1.418], [4.01, 4.01, -1.418], [0.0, 2.005, 0.0], [0.0, 6.015, 0.0], [4.01, 2.005, 0.0], [4.01, 6.015, 0.0], [2.005, 6.015, 1.418], [2.005, 2.005, 1.418], [6.015, 6.015, 1.418], [6.015, 2.005, 1.418], [2.005, 0.0, 2.835], [2.005, 4.01, 2.835], [6.015, 0.0, 2.835], [6.015, 4.01, 2.835], [4.01, 4.01, 4.253], [4.01, 0.0, 4.253], [8.019, 4.01, 4.253], [8.019, 0.0, 4.253], [4.01, 6.014, 5.666], [4.008, 2.005, 5.666], [8.015, 6.016, 5.667], [8.018, 2.003, 5.666], [2.003, 6.019, 7.09], [6.013, 2.006, 7.094], [6.011, 6.018, 7.102], [2.003, 2.005, 7.095], [1.997, 4.014, 8.499], [6.011, 4.006, 8.509], [2.006, 8.018, 8.508], [6.004, 0.006, 8.515], [3.999, 4.007, 9.924], [-0.003, 8.026, 9.927], [4.001, 8.019, 9.958], [-0.001, 4.005, 9.94], [3.965, 2.021, 11.365], [4.032, 5.994, 11.354], [0.027, 2.0, 11.356], [8.011, 6.023, 11.348], [2.014, 6.004, 12.562], [6.017, 2.011, 12.535], [1.98, 2.006, 12.665], [6.02, 5.967, 12.617], [7.961, 1.463, 14.033], [0.018, 6.573, 13.9], [3.993, 5.454, 13.957], [4.035, 2.575, 13.921], [2.021, 4.065, 14.032], [6.013, 3.935, 14.016], [1.955, 7.968, 14.012], [6.011, 0.033, 13.922], [3.984, 7.92, 15.264], [7.998, 3.869, 15.344], [6.058, 6.036, 15.346], [2.06, 2.012, 15.394], [0.189, 6.071, 16.556], [4.249, 2.047, 16.563], [8.001, 1.779, 16.727], [3.945, 5.833, 16.615], [6.151, 0.334, 16.423], [2.106, 4.322, 16.581], [1.8, 7.826, 16.622], [5.74, 3.896, 16.615], [2.187, 2.049, 17.935], [6.146, 6.174, 17.904], [7.973, 3.903, 17.937], [4.074, 7.923, 17.904], [6.181, 0.193, 19.277], [2.134, 4.153, 19.207], [5.886, 4.007, 19.214], [1.977, 7.923, 19.246], [4.44, 2.052, 19.154], [0.408, 6.089, 19.096], [8.083, 1.704, 19.326], [4.015, 5.725, 19.214], [8.006, 4.019, 20.601], [3.986, 7.952, 20.61], [6.22, 6.07, 20.607], [2.243, 2.024, 20.61]]}, "structure_relaxed_in_r2scan": {"lattice_angstrom": [[8.019, 0.0, 0.0], [0.0, 8.019, 0.0], [2.086, -1.981, 36.498]], "species": ["Cu", "Cu", "Cu", "Cu", "Cu", "As", "As", "As", "As", "Cu", "Cu", "Cu", "Cu", "Cu", "Cu", "Cu", "Cu", "As", "As", "As", "As", "Ga", "Ga", "Ga", "Ga", "As", "As", "As", "As", "Ga", "Ga", "Ga", "Ga", "As", "As", "As", "As", "Ga", "Ga", "Ga", "Ga", "As", "As", "As", "As", "Ga", "Ga", "Ga", "Ga", "As", "As", "As", "As", "Ga", "Ga", "Ga", "Ga", "As", "As", "As", "As", "Ga", "Ga", "Ga", "Ga", "As", "As", "As", "As", "Ga", "Ga", "Ga", "Ga", "As", "As", "As", "As", "Ga", "Ga", "Ga", "Ga", "As", "As", "As", "As", "Cu", "Cu", "Cu", "Cu", "Cu", "Cu", "Cu", "Cu", "As", "As", "As", "As", "Cu", "Cu", "Cu", "Cu", "As", "As", "As", "As", "Cu", "Cu", "Cu", "Cu", "Cu", "Cu", "Cu", "Cu", "As", "As", "As", "As", "Cu", "Cu", "Cu", "Cu", "Cu", "Cu", "Cu", "Cu"], "cartesian_positions_angstrom": [[1.874, 5.886, -15.518], [0.029, 7.999, -15.479], [6.064, 1.778, -15.551], [3.999, 4.293, -15.409], [3.804, 1.954, -14.263], [1.937, 3.816, -14.2], [6.162, 3.979, -14.365], [2.09, 0.01, -14.217], [5.955, 7.796, -14.153], [7.664, 5.888, -13.962], [3.807, 6.31, -13.888], [6.059, 1.956, -12.99], [4.124, 4.054, -12.826], [0.033, 0.012, -12.76], [1.975, 1.848, -12.539], [0.032, 3.872, -12.602], [4.142, 0.18, -12.398], [0.018, 5.984, -11.496], [4.026, 6.02, -11.456], [7.92, 1.913, -11.325], [4.092, 2.231, -11.297], [6.047, 6.0, -10.089], [2.013, 6.003, -10.088], [1.982, 2.01, -9.885], [6.019, 1.989, -9.752], [2.011, 7.97, -8.563], [1.997, 4.056, -8.544], [6.012, 7.93, -8.511], [6.027, 4.076, -8.507], [0.014, 8.012, -7.113], [4.002, 4.014, -7.11], [3.998, 7.998, -7.103], [0.011, 4.027, -7.09], [4.004, 6.006, -5.67], [4.009, 2.0, -5.692], [8.026, 6.024, -5.668], [8.022, 2.004, -5.689], [6.015, 2.005, -4.253], [6.015, 6.015, -4.253], [2.005, 2.005, -4.253], [2.005, 6.015, -4.253], [6.015, 4.01, -2.835], [6.015, 0.0, -2.835], [2.005, 4.01, -2.835], [2.005, 0.0, -2.835], [0.0, 0.0, -1.418], [0.0, 4.01, -1.418], [4.01, 0.0, -1.418], [4.01, 4.01, -1.418], [0.0, 2.005, 0.0], [0.0, 6.015, 0.0], [4.01, 2.005, 0.0], [4.01, 6.015, 0.0], [2.005, 6.015, 1.418], [2.005, 2.005, 1.418], [6.015, 6.015, 1.418], [6.015, 2.005, 1.418], [2.005, 0.0, 2.835], [2.005, 4.01, 2.835], [6.015, 0.0, 2.835], [6.015, 4.01, 2.835], [4.01, 4.01, 4.253], [4.01, 0.0, 4.253], [8.019, 4.01, 4.253], [8.019, 0.0, 4.253], [4.011, 6.014, 5.676], [4.009, 2.006, 5.675], [8.017, 6.016, 5.676], [8.021, 2.003, 5.677], [2.004, 6.016, 7.101], [6.014, 2.005, 7.102], [6.014, 6.016, 7.111], [2.006, 2.003, 7.108], [2.003, 4.013, 8.52], [6.017, 4.006, 8.524], [2.008, 8.015, 8.527], [6.012, 0.005, 8.527], [4.008, 4.009, 9.95], [0.0, 8.02, 9.955], [4.011, 8.013, 9.973], [0.003, 4.003, 9.964], [3.983, 2.014, 11.357], [4.041, 5.999, 11.367], [0.028, 1.996, 11.365], [8.004, 6.018, 11.353], [2.011, 6.016, 12.541], [6.016, 2.005, 12.53], [2.006, 2.006, 12.638], [6.027, 5.996, 12.634], [8.003, 1.428, 13.915], [0.023, 6.664, 13.851], [4.003, 5.412, 13.902], [4.027, 2.646, 13.86], [1.996, 4.08, 14.002], [6.037, 3.926, 14.004], [2.022, 7.956, 13.997], [6.011, 0.068, 13.975], [4.004, 7.933, 15.324], [8.016, 3.868, 15.349], [6.07, 6.028, 15.33], [2.054, 2.014, 15.356], [0.19, 6.06, 16.563], [4.204, 2.083, 16.58], [7.99, 1.763, 16.676], [3.954, 5.8, 16.602], [6.139, 0.321, 16.535], [2.128, 4.302, 16.598], [1.795, 7.813, 16.609], [5.786, 3.854, 16.604], [2.134, 2.038, 17.926], [6.12, 6.135, 17.896], [8.0, 3.884, 17.936], [4.046, 7.913, 17.911], [6.198, 0.2, 19.203], [2.12, 4.138, 19.219], [5.875, 3.983, 19.17], [1.966, 7.922, 19.213], [4.416, 2.047, 19.18], [0.381, 6.09, 19.109], [8.046, 1.775, 19.402], [3.976, 5.749, 19.237], [7.954, 4.05, 20.598], [3.998, 7.948, 20.588], [6.186, 6.075, 20.564], [2.25, 1.997, 20.609]]}}, {"contact_face": "(100)", "contact_strains_percent": [0.0, -3.4], "area_angstrom2": 64.3, "formula": "As55Cu36Ga32", "electron_barrier_eV": 0.9, "hole_barrier_eV": 0.33, "interface_energy_J_per_m2": 0.63, "k_mesh": [6, 2, 1], "largest_force_eV_per_angstrom": 0.064, "relaxation_settled": true, "thickest_mixed_layer_angstrom": 0.0, "contact_atoms": 55, "contact_atoms_over_3.6_angstrom_from_the_semiconductors": 41, "structure_from_the_learned_potential": {"lattice_angstrom": [[4.01, 4.01, 0.0], [-8.019, 8.019, 0.0], [1.508, -2.135, 37.101]], "species": ["As", "Cu", "Cu", "Cu", "Cu", "Cu", "As", "As", "Cu", "Cu", "Cu", "As", "As", "Cu", "As", "As", "As", "As", "Ga", "Ga", "Ga", "Ga", "As", "As", "As", "As", "Ga", "Ga", "Ga", "Ga", "As", "As", "As", "As", "Ga", "Ga", "Ga", "Ga", "As", "As", "As", "As", "Ga", "Ga", "Ga", "Ga", "As", "As", "As", "As", "Ga", "Ga", "Ga", "Ga", "As", "As", "As", "As", "Ga", "Ga", "Ga", "Ga", "As", "As", "As", "As", "Ga", "Ga", "Ga", "Ga", "As", "As", "As", "As", "Ga", "Ga", "Ga", "Ga", "As", "As", "As", "As", "Cu", "As", "As", "Cu", "Cu", "Cu", "Cu", "Cu", "Cu", "As", "As", "Cu", "Cu", "As", "As", "As", "As", "Cu", "Cu", "Cu", "Cu", "Cu", "Cu", "As", "As", "As", "Cu", "Cu", "Cu", "Cu", "Cu", "Cu", "As", "As", "As", "Cu", "Cu", "Cu", "Cu", "Cu", "Cu"], "cartesian_positions_angstrom": [[0.005, 0.081, -14.858], [-3.773, 7.121, -14.807], [-1.206, 6.896, -14.753], [1.505, 4.306, -14.756], [1.772, 1.707, -14.758], [-1.051, 4.336, -14.668], [-2.795, 2.755, -14.703], [-5.334, 5.278, -14.659], [-3.74, 9.624, -14.564], [-0.087, 8.002, -12.859], [2.682, 3.413, -12.857], [-4.648, 8.007, -12.697], [0.284, 3.993, -12.649], [-7.02, 8.12, -12.614], [-3.986, 5.893, -11.424], [0.037, 6.125, -11.375], [-4.021, 10.044, -11.371], [0.018, 1.905, -11.347], [-1.995, 6.019, -9.97], [-5.949, 5.971, -9.955], [-2.001, 2.024, -9.922], [1.997, 2.027, -9.89], [-6.019, 7.992, -8.537], [-2.013, 8.0, -8.524], [-2.002, 4.028, -8.523], [2.018, 4.032, -8.498], [-4.012, 4.01, -7.1], [-4.021, 8.007, -7.1], [0.002, 4.021, -7.09], [-8.007, 8.014, -7.087], [0.005, 2.008, -5.675], [0.001, 6.02, -5.67], [-4.011, 6.01, -5.673], [-4.011, 10.014, -5.676], [-6.015, 6.015, -4.253], [2.005, 2.005, -4.253], [2.005, 6.015, -4.253], [-2.005, 6.015, -4.253], [-6.015, 8.019, -2.835], [2.005, 4.01, -2.835], [-2.005, 4.01, -2.835], [-2.005, 8.019, -2.835], [-4.01, 4.01, -1.418], [-4.01, 8.019, -1.418], [4.01, 4.01, -1.418], [0.0, 4.01, -1.418], [-4.01, 6.015, 0.0], [-4.01, 10.024, 0.0], [0.0, 2.005, 0.0], [0.0, 6.015, 0.0], [2.005, 6.015, 1.418], [-2.005, 6.015, 1.418], [-6.015, 6.015, 1.418], [2.005, 2.005, 1.418], [-2.005, 4.01, 2.835], [-2.005, 8.019, 2.835], [-6.015, 8.019, 2.835], [2.005, 4.01, 2.835], [4.01, 4.01, 4.253], [0.0, 4.01, 4.253], [0.0, 8.019, 4.253], [-4.01, 8.019, 4.253], [-0.001, 2.0, 5.672], [0.003, 6.013, 5.661], [-4.011, 6.018, 5.674], [-4.015, 10.024, 5.68], [-1.996, 6.01, 7.078], [-2.009, 2.012, 7.086], [-6.017, 6.045, 7.099], [-6.024, 10.004, 7.101], [-1.979, 8.023, 8.474], [1.965, 4.009, 8.498], [-1.986, 4.007, 8.521], [-6.041, 8.027, 8.572], [-3.952, 8.032, 9.899], [0.004, 8.013, 9.905], [3.912, 4.012, 9.952], [0.007, 4.011, 9.968], [-4.055, 6.012, 11.333], [-3.893, 10.026, 11.338], [0.125, 6.037, 11.352], [-0.148, 2.009, 11.445], [-5.959, 6.786, 12.557], [-5.919, 9.286, 12.609], [-1.996, 6.026, 12.659], [1.886, 5.991, 12.937], [0.178, 2.506, 13.847], [-4.298, 5.526, 14.222], [-1.803, 4.334, 14.278], [-2.308, 7.449, 14.557], [-5.412, 10.348, 14.679], [-2.786, 9.858, 14.581], [0.207, 7.188, 14.762], [0.538, 4.758, 14.771], [-5.144, 7.811, 14.731], [2.894, 4.741, 14.936], [-0.817, 3.715, 16.524], [-3.446, 6.358, 16.534], [-6.148, 9.033, 16.713], [1.589, 6.006, 16.749], [-1.164, 8.719, 16.539], [-3.714, 11.289, 16.372], [1.661, 3.467, 16.75], [-0.984, 6.176, 16.605], [-3.696, 8.778, 16.59], [2.774, 4.638, 18.672], [0.183, 7.244, 18.586], [-2.488, 9.973, 18.407], [0.272, 4.737, 18.599], [-2.252, 7.544, 18.55], [-4.903, 10.238, 18.547], [0.56, 2.173, 18.608], [-2.247, 4.999, 18.403], [-4.84, 7.654, 18.517], [-0.825, 3.611, 20.616], [-3.459, 6.369, 20.401], [-6.072, 8.994, 20.459], [1.504, 5.98, 20.492], [-1.077, 8.671, 20.616], [-3.787, 11.412, 20.559], [1.667, 3.429, 20.516], [-1.018, 6.131, 20.445], [-3.609, 8.834, 20.396]]}, "structure_relaxed_in_r2scan": {"lattice_angstrom": [[4.01, 4.01, 0.0], [-8.019, 8.019, 0.0], [1.469, -2.098, 37.084]], "species": ["As", "Cu", "Cu", "Cu", "Cu", "Cu", "As", "As", "Cu", "Cu", "Cu", "As", "As", "Cu", "As", "As", "As", "As", "Ga", "Ga", "Ga", "Ga", "As", "As", "As", "As", "Ga", "Ga", "Ga", "Ga", "As", "As", "As", "As", "Ga", "Ga", "Ga", "Ga", "As", "As", "As", "As", "Ga", "Ga", "Ga", "Ga", "As", "As", "As", "As", "Ga", "Ga", "Ga", "Ga", "As", "As", "As", "As", "Ga", "Ga", "Ga", "Ga", "As", "As", "As", "As", "Ga", "Ga", "Ga", "Ga", "As", "As", "As", "As", "Ga", "Ga", "Ga", "Ga", "As", "As", "As", "As", "Cu", "As", "As", "Cu", "Cu", "Cu", "Cu", "Cu", "Cu", "As", "As", "Cu", "Cu", "As", "As", "As", "As", "Cu", "Cu", "Cu", "Cu", "Cu", "Cu", "As", "As", "As", "Cu", "Cu", "Cu", "Cu", "Cu", "Cu", "As", "As", "As", "Cu", "Cu", "Cu", "Cu", "Cu", "Cu"], "cartesian_positions_angstrom": [[0.014, 0.072, -14.848], [-3.748, 7.101, -14.813], [-1.18, 6.881, -14.745], [1.51, 4.309, -14.735], [1.806, 1.7, -14.755], [-1.035, 4.322, -14.674], [-2.782, 2.757, -14.726], [-5.293, 5.264, -14.697], [-3.712, 9.582, -14.568], [-0.115, 7.994, -12.808], [2.684, 3.514, -12.81], [-4.638, 8.042, -12.696], [0.268, 3.979, -12.63], [-7.003, 8.102, -12.589], [-4.01, 5.915, -11.422], [0.021, 6.119, -11.354], [-4.044, 10.071, -11.339], [-0.004, 1.892, -11.331], [-2.014, 6.023, -9.969], [-5.97, 5.982, -9.941], [-2.011, 2.025, -9.915], [1.978, 2.02, -9.871], [-6.027, 7.993, -8.511], [-2.011, 8.001, -8.514], [-2.007, 4.034, -8.516], [2.006, 4.034, -8.485], [-4.011, 4.011, -7.099], [-4.021, 8.007, -7.097], [-0.004, 4.023, -7.085], [-8.018, 8.014, -7.077], [0.001, 2.01, -5.672], [-0.001, 6.023, -5.669], [-4.01, 6.01, -5.671], [-4.013, 10.014, -5.673], [-6.015, 6.015, -4.253], [2.005, 2.005, -4.253], [2.005, 6.015, -4.253], [-2.005, 6.015, -4.253], [-6.015, 8.019, -2.835], [2.005, 4.01, -2.835], [-2.005, 4.01, -2.835], [-2.005, 8.019, -2.835], [-4.01, 4.01, -1.418], [-4.01, 8.019, -1.418], [4.01, 4.01, -1.418], [0.0, 4.01, -1.418], [-4.01, 6.015, 0.0], [-4.01, 10.024, 0.0], [0.0, 2.005, 0.0], [0.0, 6.015, 0.0], [2.005, 6.015, 1.418], [-2.005, 6.015, 1.418], [-6.015, 6.015, 1.418], [2.005, 2.005, 1.418], [-2.005, 4.01, 2.835], [-2.005, 8.019, 2.835], [-6.015, 8.019, 2.835], [2.005, 4.01, 2.835], [4.01, 4.01, 4.253], [0.0, 4.01, 4.253], [0.0, 8.019, 4.253], [-4.01, 8.019, 4.253], [0.002, 2.002, 5.674], [0.005, 6.015, 5.662], [-4.011, 6.018, 5.675], [-4.013, 10.024, 5.679], [-1.994, 6.007, 7.079], [-2.007, 2.015, 7.084], [-6.017, 6.041, 7.098], [-6.018, 10.002, 7.104], [-1.982, 8.02, 8.469], [1.97, 4.014, 8.483], [-1.988, 4.008, 8.518], [-6.032, 8.023, 8.568], [-3.947, 8.039, 9.915], [0.0, 8.024, 9.906], [3.92, 3.999, 9.941], [0.012, 4.017, 9.957], [-4.037, 6.006, 11.34], [-3.89, 10.033, 11.355], [0.125, 6.041, 11.333], [-0.132, 2.007, 11.415], [-5.945, 6.747, 12.564], [-5.929, 9.252, 12.609], [-1.968, 5.948, 12.668], [1.895, 5.977, 12.878], [0.19, 2.491, 13.801], [-4.253, 5.57, 14.208], [-1.798, 4.251, 14.288], [-2.333, 7.434, 14.532], [-5.399, 10.362, 14.666], [-2.752, 9.861, 14.63], [0.153, 7.203, 14.761], [0.522, 4.788, 14.75], [-5.164, 7.819, 14.744], [2.884, 4.754, 14.917], [-0.799, 3.694, 16.524], [-3.429, 6.345, 16.528], [-6.156, 9.04, 16.672], [1.57, 6.006, 16.737], [-1.191, 8.734, 16.505], [-3.742, 11.285, 16.377], [1.664, 3.473, 16.733], [-0.976, 6.177, 16.609], [-3.697, 8.757, 16.609], [2.791, 4.643, 18.653], [0.208, 7.254, 18.559], [-2.487, 9.985, 18.414], [0.261, 4.711, 18.588], [-2.23, 7.573, 18.553], [-4.896, 10.238, 18.54], [0.591, 2.162, 18.578], [-2.251, 5.034, 18.398], [-4.844, 7.675, 18.533], [-0.856, 3.629, 20.609], [-3.444, 6.351, 20.381], [-6.105, 9.013, 20.499], [1.5, 5.962, 20.443], [-1.083, 8.675, 20.668], [-3.82, 11.426, 20.55], [1.645, 3.431, 20.494], [-1.013, 6.138, 20.41], [-3.614, 8.842, 20.4]]}}, {"contact_face": "(100)", "contact_strains_percent": [6.1, 2.5], "area_angstrom2": 96.5, "formula": "As87Cu63Ga48", "electron_barrier_eV": 0.81, "hole_barrier_eV": 0.41, "interface_energy_J_per_m2": 0.54, "k_mesh": [4, 2, 1], "largest_force_eV_per_angstrom": 0.06, "relaxation_settled": true, "thickest_mixed_layer_angstrom": 0.2, "contact_atoms": 95, "contact_atoms_over_3.6_angstrom_from_the_semiconductors": 71, "structure_from_the_learned_potential": {"lattice_angstrom": [[8.019, 0.0, 0.0], [0.0, 12.029, 0.0], [3.499, -1.174, 39.497]], "species": ["Cu", "Cu", "Cu", "Cu", "Cu", "Cu", "Cu", "As", "As", "As", "As", "Cu", "Cu", "Cu", "Cu", "Cu", "As", "As", "Cu", "Cu", "Cu", "As", "As", "As", "As", "As", "As", "As", "As", "Ga", "Ga", "Ga", "Ga", "Ga", "Ga", "As", "As", "As", "As", "As", "As", "Ga", "Ga", "Ga", "Ga", "Ga", "Ga", "As", "As", "As", "As", "As", "As", "Ga", "Ga", "Ga", "Ga", "Ga", "Ga", "As", "As", "As", "As", "As", "As", "Ga", "Ga", "Ga", "Ga", "Ga", "Ga", "As", "As", "As", "As", "As", "As", "Ga", "Ga", "Ga", "Ga", "Ga", "Ga", "As", "As", "As", "As", "As", "As", "Ga", "Ga", "Ga", "Ga", "Ga", "Ga", "As", "As", "As", "As", "As", "As", "Ga", "Ga", "Ga", "Ga", "Ga", "Ga", "As", "As", "As", "As", "As", "As", "Ga", "Ga", "Ga", "Ga", "Ga", "Ga", "As", "As", "As", "As", "As", "As", "Cu", "As", "Cu", "Cu", "Cu", "As", "Cu", "Cu", "Cu", "Cu", "As", "As", "As", "Cu", "As", "Cu", "Cu", "Cu", "As", "As", "Cu", "Cu", "Cu", "As", "Cu", "As", "As", "As", "As", "Cu", "Cu", "Cu", "Cu", "Cu", "Cu", "Cu", "Cu", "As", "As", "As", "As", "Cu", "Cu", "Cu", "Cu", "Cu", "Cu", "Cu", "Cu", "As", "As", "As", "As", "Cu", "Cu", "Cu", "Cu", "Cu", "Cu", "Cu", "Cu", "As", "As", "As", "As", "Cu", "Cu", "Cu", "Cu", "Cu", "Cu", "Cu", "Cu"], "cartesian_positions_angstrom": [[2.05, 9.886, -16.652], [6.037, 10.955, -15.516], [6.674, 4.881, -15.568], [4.265, 6.949, -15.187], [8.13, 7.036, -15.206], [7.955, 0.931, -15.184], [4.121, 0.848, -15.138], [1.956, 2.586, -15.082], [5.978, 2.633, -15.055], [6.113, 8.668, -14.677], [2.069, 8.703, -14.574], [2.184, 6.363, -14.064], [2.027, 0.495, -13.852], [6.063, 0.64, -13.604], [-0.019, 2.876, -13.569], [3.954, 2.876, -13.594], [0.234, 5.208, -13.384], [4.138, 5.222, -13.352], [6.185, 6.449, -13.648], [0.087, 8.178, -13.005], [3.975, 8.132, -13.008], [0.074, 11.976, -12.652], [4.002, 11.987, -12.668], [4.038, 9.872, -11.422], [0.033, 9.884, -11.397], [-0.002, 2.014, -11.349], [3.984, 2.024, -11.36], [7.976, 6.416, -11.292], [3.988, 6.404, -11.258], [6.034, 9.988, -9.967], [2.037, 9.993, -9.963], [1.969, 6.035, -9.918], [5.989, 6.018, -9.909], [6.0, 1.958, -9.943], [1.996, 1.969, -9.917], [1.993, 4.004, -8.54], [6.008, 3.985, -8.541], [6.016, 11.99, -8.528], [2.013, 11.992, -8.521], [2.015, 8.028, -8.479], [6.03, 8.023, -8.481], [4.004, 4.013, -7.109], [-0.008, 4.008, -7.104], [4.015, 12.019, -7.098], [0.003, 12.018, -7.104], [4.021, 8.024, -7.071], [0.01, 8.03, -7.066], [4.01, 2.005, -5.684], [4.011, 6.007, -5.673], [4.011, 10.027, -5.662], [8.019, 2.002, -5.683], [8.02, 6.008, -5.672], [8.02, 10.031, -5.661], [6.015, 10.024, -4.253], [6.015, 2.005, -4.253], [6.015, 6.015, -4.253], [2.005, 10.024, -4.253], [2.005, 2.005, -4.253], [2.005, 6.015, -4.253], [6.015, 0.0, -2.835], [6.015, 4.01, -2.835], [6.015, 8.019, -2.835], [2.005, 12.029, -2.835], [2.005, 4.01, -2.835], [2.005, 8.019, -2.835], [0.0, 8.019, -1.418], [0.0, 0.0, -1.418], [0.0, 4.01, -1.418], [4.01, 8.019, -1.418], [4.01, 0.0, -1.418], [4.01, 4.01, -1.418], [0.0, 10.024, 0.0], [0.0, 2.005, 0.0], [0.0, 6.015, 0.0], [4.01, 10.024, 0.0], [4.01, 2.005, 0.0], [4.01, 6.015, 0.0], [2.005, 6.015, 1.418], [2.005, 10.024, 1.418], [2.005, 2.005, 1.418], [6.015, 6.015, 1.418], [6.015, 10.024, 1.418], [6.015, 2.005, 1.418], [2.005, 8.019, 2.835], [2.005, 12.029, 2.835], [2.005, 4.01, 2.835], [6.015, 8.019, 2.835], [6.015, 12.029, 2.835], [6.015, 4.01, 2.835], [4.01, 4.01, 4.253], [4.01, 8.019, 4.253], [4.01, 0.0, 4.253], [8.019, 4.01, 4.253], [8.019, 8.019, 4.253], [8.019, 0.0, 4.253], [4.018, 6.025, 5.676], [4.004, 10.022, 5.687], [4.021, 1.993, 5.654], [8.002, 6.033, 5.668], [8.019, 10.023, 5.68], [8.017, 1.99, 5.66], [2.014, 1.976, 7.05], [1.995, 6.081, 7.065], [6.016, 1.984, 7.082], [6.016, 10.011, 7.107], [6.014, 6.051, 7.121], [1.995, 10.018, 7.124], [1.995, 4.02, 8.377], [6.048, 3.988, 8.47], [6.016, 12.021, 8.541], [2.02, 0.02, 8.533], [5.978, 8.049, 8.583], [1.986, 8.027, 8.572], [3.972, 4.065, 9.757], [0.074, 3.956, 9.852], [4.022, 11.88, 9.974], [8.025, 11.927, 9.944], [7.986, 7.986, 10.012], [3.971, 8.085, 10.061], [3.977, 2.056, 11.158], [7.948, 5.882, 11.322], [4.007, 5.941, 11.297], [0.12, 1.975, 11.343], [0.129, 10.022, 11.447], [3.865, 10.061, 11.595], [1.97, 5.84, 12.421], [5.99, 2.743, 12.455], [5.937, 5.279, 12.527], [6.007, 9.455, 12.26], [1.896, 10.106, 13.044], [2.234, 2.199, 12.918], [7.402, 11.201, 13.448], [3.118, 12.193, 13.85], [7.954, 5.935, 13.76], [3.954, 6.162, 13.767], [6.09, 7.557, 13.712], [2.033, 7.766, 13.936], [5.766, 0.998, 14.158], [5.118, 10.606, 14.302], [2.986, 10.18, 15.356], [3.876, 1.928, 15.484], [1.067, 11.752, 15.243], [5.896, 5.874, 15.429], [3.91, 4.319, 15.366], [7.955, 4.165, 15.402], [1.862, 5.87, 15.416], [8.03, 7.75, 15.436], [4.214, 8.074, 15.299], [7.248, 10.02, 15.526], [7.526, 1.733, 15.639], [5.62, 1.534, 17.348], [5.605, 7.54, 17.337], [1.647, 1.493, 16.894], [1.579, 7.45, 17.408], [3.611, 11.995, 17.072], [3.667, 5.917, 17.229], [7.49, 11.766, 17.243], [7.681, 5.798, 17.256], [5.926, 3.93, 16.978], [5.239, 10.016, 16.893], [1.93, 3.951, 16.996], [1.262, 9.869, 17.133], [3.407, 4.089, 19.008], [3.714, 10.222, 18.856], [7.444, 4.056, 19.047], [7.77, 10.158, 19.107], [5.704, 11.776, 19.005], [5.44, 5.508, 19.027], [1.726, 11.812, 18.847], [1.414, 5.551, 19.118], [3.782, 1.679, 19.084], [3.617, 7.727, 19.004], [7.921, 1.669, 18.816], [7.542, 7.639, 19.013], [5.634, 1.466, 20.865], [5.582, 7.471, 20.655], [1.691, 1.518, 20.652], [1.576, 7.54, 20.693], [3.598, 11.867, 20.787], [3.542, 5.958, 20.829], [7.64, 11.993, 20.799], [7.587, 5.946, 20.948], [6.024, 3.917, 21.053], [5.488, 9.965, 20.68], [2.001, 3.899, 21.123], [1.507, 10.037, 20.919], [4.063, 4.248, 22.503], [3.507, 10.178, 22.535], [7.958, 4.092, 22.581], [7.545, 10.173, 22.539], [5.544, 11.661, 22.741], [5.721, 6.133, 22.788], [1.535, 12.018, 22.551], [1.634, 5.913, 22.638], [3.654, 1.801, 22.614], [3.129, 7.849, 22.826], [7.371, 1.704, 22.774], [7.989, 7.821, 22.861]]}, "structure_relaxed_in_r2scan": {"lattice_angstrom": [[8.019, 0.0, 0.0], [0.0, 12.029, 0.0], [3.477, -1.182, 39.516]], "species": ["Cu", "Cu", "Cu", "Cu", "Cu", "Cu", "Cu", "As", "As", "As", "As", "Cu", "Cu", "Cu", "Cu", "Cu", "As", "As", "Cu", "Cu", "Cu", "As", "As", "As", "As", "As", "As", "As", "As", "Ga", "Ga", "Ga", "Ga", "Ga", "Ga", "As", "As", "As", "As", "As", "As", "Ga", "Ga", "Ga", "Ga", "Ga", "Ga", "As", "As", "As", "As", "As", "As", "Ga", "Ga", "Ga", "Ga", "Ga", "Ga", "As", "As", "As", "As", "As", "As", "Ga", "Ga", "Ga", "Ga", "Ga", "Ga", "As", "As", "As", "As", "As", "As", "Ga", "Ga", "Ga", "Ga", "Ga", "Ga", "As", "As", "As", "As", "As", "As", "Ga", "Ga", "Ga", "Ga", "Ga", "Ga", "As", "As", "As", "As", "As", "As", "Ga", "Ga", "Ga", "Ga", "Ga", "Ga", "As", "As", "As", "As", "As", "As", "Ga", "Ga", "Ga", "Ga", "Ga", "Ga", "As", "As", "As", "As", "As", "As", "Cu", "As", "Cu", "Cu", "Cu", "As", "Cu", "Cu", "Cu", "Cu", "As", "As", "As", "Cu", "As", "Cu", "Cu", "Cu", "As", "As", "Cu", "Cu", "Cu", "As", "Cu", "As", "As", "As", "As", "Cu", "Cu", "Cu", "Cu", "Cu", "Cu", "Cu", "Cu", "As", "As", "As", "As", "Cu", "Cu", "Cu", "Cu", "Cu", "Cu", "Cu", "Cu", "As", "As", "As", "As", "Cu", "Cu", "Cu", "Cu", "Cu", "Cu", "Cu", "Cu", "As", "As", "As", "As", "Cu", "Cu", "Cu", "Cu", "Cu", "Cu", "Cu", "Cu"], "cartesian_positions_angstrom": [[2.052, 9.849, -16.626], [6.049, 10.933, -15.587], [6.678, 4.888, -15.626], [4.219, 7.007, -15.171], [8.134, 7.027, -15.234], [7.98, 0.914, -15.192], [4.115, 0.856, -15.137], [1.976, 2.652, -15.067], [6.007, 2.648, -15.015], [6.128, 8.668, -14.705], [2.066, 8.63, -14.59], [2.156, 6.321, -14.058], [2.025, 0.58, -13.815], [6.068, 0.59, -13.651], [0.009, 2.814, -13.568], [3.972, 2.857, -13.606], [0.194, 5.16, -13.406], [4.133, 5.204, -13.346], [6.167, 6.456, -13.711], [0.082, 8.142, -12.99], [3.912, 8.077, -12.943], [0.07, 12.002, -12.642], [4.007, 12.011, -12.672], [4.031, 9.88, -11.443], [0.031, 9.887, -11.416], [0.008, 2.029, -11.316], [3.993, 2.041, -11.346], [7.978, 6.362, -11.307], [3.98, 6.342, -11.235], [6.03, 9.986, -9.987], [2.033, 9.994, -9.976], [1.957, 6.015, -9.91], [5.998, 6.01, -9.904], [6.003, 1.958, -9.937], [2.009, 1.97, -9.913], [1.992, 3.997, -8.518], [6.009, 3.982, -8.527], [6.014, 11.983, -8.53], [2.014, 11.988, -8.52], [2.005, 8.023, -8.49], [6.024, 8.022, -8.491], [4.005, 4.008, -7.098], [-0.01, 4.001, -7.092], [4.015, 12.008, -7.1], [0.001, 12.008, -7.109], [4.014, 8.018, -7.081], [0.003, 8.026, -7.073], [4.009, 1.996, -5.683], [4.011, 6.008, -5.672], [4.01, 10.019, -5.664], [8.018, 1.991, -5.682], [8.019, 6.008, -5.672], [8.019, 10.026, -5.661], [6.015, 10.024, -4.253], [6.015, 2.005, -4.253], [6.015, 6.015, -4.253], [2.005, 10.024, -4.253], [2.005, 2.005, -4.253], [2.005, 6.015, -4.253], [6.015, 0.0, -2.835], [6.015, 4.01, -2.835], [6.015, 8.019, -2.835], [2.005, 12.029, -2.835], [2.005, 4.01, -2.835], [2.005, 8.019, -2.835], [0.0, 8.019, -1.418], [0.0, 0.0, -1.418], [0.0, 4.01, -1.418], [4.01, 8.019, -1.418], [4.01, 0.0, -1.418], [4.01, 4.01, -1.418], [0.0, 10.024, 0.0], [0.0, 2.005, 0.0], [0.0, 6.015, 0.0], [4.01, 10.024, 0.0], [4.01, 2.005, 0.0], [4.01, 6.015, 0.0], [2.005, 6.015, 1.418], [2.005, 10.024, 1.418], [2.005, 2.005, 1.418], [6.015, 6.015, 1.418], [6.015, 10.024, 1.418], [6.015, 2.005, 1.418], [2.005, 8.019, 2.835], [2.005, 12.029, 2.835], [2.005, 4.01, 2.835], [6.015, 8.019, 2.835], [6.015, 12.029, 2.835], [6.015, 4.01, 2.835], [4.01, 4.01, 4.253], [4.01, 8.019, 4.253], [4.01, 0.0, 4.253], [8.019, 4.01, 4.253], [8.019, 8.019, 4.253], [8.019, 0.0, 4.253], [4.018, 6.023, 5.677], [3.999, 10.023, 5.683], [4.017, 1.992, 5.656], [8.001, 6.027, 5.668], [8.018, 10.026, 5.678], [8.012, 1.988, 5.658], [2.007, 1.956, 7.049], [1.993, 6.068, 7.059], [6.011, 1.964, 7.076], [6.011, 10.002, 7.095], [6.013, 6.041, 7.122], [1.994, 10.014, 7.118], [1.983, 4.005, 8.37], [6.032, 3.969, 8.462], [6.005, 12.001, 8.531], [2.02, 0.004, 8.537], [5.983, 8.044, 8.573], [1.992, 8.018, 8.556], [3.957, 4.028, 9.759], [0.053, 3.938, 9.841], [4.024, 11.854, 9.99], [8.012, 11.923, 9.939], [8.001, 8.005, 10.003], [3.973, 8.081, 10.04], [3.983, 2.029, 11.176], [7.946, 5.89, 11.275], [4.01, 5.936, 11.247], [0.106, 1.967, 11.331], [0.139, 10.026, 11.446], [3.865, 10.021, 11.585], [1.973, 5.913, 12.336], [6.0, 2.729, 12.475], [5.938, 5.295, 12.475], [6.021, 9.514, 12.25], [1.912, 10.158, 13.041], [2.253, 2.135, 12.987], [7.437, 11.218, 13.457], [3.225, 12.181, 13.93], [7.965, 5.892, 13.704], [3.963, 6.17, 13.709], [6.098, 7.565, 13.669], [2.023, 7.757, 13.912], [5.752, 0.942, 14.181], [5.158, 10.491, 14.361], [3.009, 10.174, 15.395], [3.908, 1.952, 15.551], [1.122, 11.766, 15.231], [5.915, 5.856, 15.368], [3.911, 4.311, 15.311], [7.93, 4.125, 15.356], [1.847, 5.824, 15.359], [8.001, 7.716, 15.421], [4.243, 8.088, 15.258], [7.308, 10.02, 15.519], [7.562, 1.696, 15.627], [5.644, 1.56, 17.36], [5.682, 7.51, 17.276], [1.658, 1.502, 16.92], [1.633, 7.403, 17.331], [3.633, 11.991, 17.086], [3.702, 5.908, 17.175], [7.527, 11.748, 17.233], [7.712, 5.764, 17.218], [5.91, 3.955, 16.958], [5.308, 10.013, 16.936], [1.926, 3.947, 16.963], [1.285, 9.838, 17.146], [3.405, 4.086, 19.007], [3.717, 10.174, 18.839], [7.443, 4.045, 19.043], [7.763, 10.107, 19.083], [5.7, 11.744, 18.988], [5.437, 5.543, 19.014], [1.732, 11.781, 18.873], [1.418, 5.576, 19.105], [3.783, 1.667, 19.122], [3.603, 7.686, 19.024], [7.896, 1.627, 18.863], [7.525, 7.597, 19.021], [5.635, 1.455, 20.824], [5.564, 7.461, 20.664], [1.653, 1.493, 20.696], [1.552, 7.533, 20.701], [3.585, 11.808, 20.765], [3.517, 5.919, 20.84], [7.618, 11.916, 20.807], [7.579, 5.901, 20.942], [6.031, 3.89, 21.049], [5.477, 9.967, 20.73], [1.965, 3.886, 21.12], [1.456, 10.013, 21.009], [4.054, 4.191, 22.49], [3.531, 10.158, 22.551], [7.908, 4.109, 22.625], [7.492, 10.142, 22.583], [5.527, 11.732, 22.748], [5.716, 6.058, 22.758], [1.512, 12.018, 22.604], [1.607, 5.889, 22.668], [3.582, 1.758, 22.572], [3.104, 7.821, 22.763], [7.325, 1.715, 22.761], [7.976, 7.782, 22.774]]}}], "notes_on_the_results": {"notes": ["the calculated gap is 0.2 to 0.4 eV narrower than the measured one"]}, "run_times": ["structure search with the learned potential PET-MAD, 6 runs (123 to 198 atoms): 527 to 1,320 s each on 16 vCPUs (AMD EPYC).", "r²SCAN relaxation in our DFT code, 3 runs (123 to 132 atoms): 138 to 239 s each on 16 vCPUs (AMD EPYC).", "r²SCAN single point in our DFT code (132 atoms): 2,273 s on 16 vCPUs (Intel Xeon).", "r²SCAN single point in our DFT code, 2 runs (123 to 125 atoms): 177 to 435 s each on 16 vCPUs (AMD EPYC, Intel Xeon).", "r²SCAN relaxation in our DFT code (198 atoms): 323 s on 60 vCPUs (AMD EPYC).", "r²SCAN single point in our DFT code (198 atoms): 222 s on 60 vCPUs (AMD EPYC)."]}